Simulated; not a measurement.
{"formula": "Ba3CdPtO6", "space_group": "R-3c", "property": "electric field gradients and quadrupole couplings", "method": {"name": "r²SCAN", "program": "dft", "known_error": "In our tests on 74 crystals, 83 quadrupole couplings of various elements lay typically 10% from the measured ones, and within 25% four times in five, though small ones can be far off."}, "notes": ["The gradients are for atoms at rest. Vzz is the tensor's principal value of largest size. A coupling is the size of eQVzz/h, for the isotope's tabulated quadrupole moment Q (Stone, IAEA, INDC(NDS)-0833, 2021).", "Spin–orbit coupling is left out, which can move the gradients at and beside Pt. In our tests it moved some heavy elements' by next to nothing, and Bi's in Bi₂Se₃ by over half.", "The remaining notes are on the crystal's structure and ground state.", "In our tests on compounds of Rh, Ir, Pd, Pt or Au with oxygen or a halogen, the gap in r²SCAN was typically 30 to 50% narrower than HSE06's, which may itself be too wide.", "With spin–orbit coupling a gap in r²SCAN is usually too narrow, so it needn't be nearer the real one than the gap without."], "caution": "Some of these results are doubtful; see the notes after them.", "values": {"sites": {"Ba": {"Vzz_1e21_V_per_m2": 9.84, "asymmetry": 0.86, "isotope": "137Ba", "quadrupole_coupling_size_MHz": 56.2, "highest_NQR_line_MHz": 31.4}, "Cd": {"Vzz_1e21_V_per_m2": -10.2, "asymmetry": 0.0}, "Pt": {"Vzz_1e21_V_per_m2": null}, "O": {"Vzz_1e21_V_per_m2": 10.6, "asymmetry": 0.47, "Vzz_axis": "towards a neighbouring Pt", "isotope": "17O", "quadrupole_coupling_size_MHz": 6.55, "highest_NQR_line_MHz": 1.89}}}, "structure": {"cell": {"a": 10.142, "c": 11.948}, "sites": [["Ba", "18e", 0.3609, 0, 0.25], ["Cd", "6a", 0, 0, 0.25], ["Pt", "6b", 0, 0, 0], ["O", "36f", 0.0164, 0.1668, 0.3937]], "relaxed_in": "r²SCAN", "starting_structure": "a guess, made by putting other elements into another crystal's structure, and relaxing or resizing it with learned potentials"}, "ground_state": {"method": "r²SCAN", "program": "dft", "energy_above_hull_meV_per_atom": 0, "magnetic_order": "none"}, "notes_on_the_results": {"notes": ["In 10²¹ V/m², Vzz comes out as +1.79 (asymmetry 0.00) at Pt. That isn't given as a value, since it's what is left of large parts that cancel, on which our codes have disagreed.", "By Löwdin's projections, O's p orbital along the axis of Vzz holds 1.49 electrons, and the two across it 1.75 each on average. These counts move charge from anions to cations, so they compare only between sites with like neighbours, and to about 0.03 electron. In our tests such counts followed large changes of a gradient, but not always those of about 10%.", "Where the asymmetry is near 1, Vzz's sign and axis say little."]}, "run_times": {"this_property": ["r²SCAN single point with electric field gradients (22 atoms, 112 k-points): 44 s on 4 vCPUs (Intel Xeon).", "r²SCAN single point (22 atoms, 112 k-points): 69 s on 4 vCPUs (Intel Xeon).", "Together these used 7.5 vCPU-minutes."]}}